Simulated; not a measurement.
{"material": "amorphous Si₆₀Na₂₂Sr₁₁Y₇ oxide", "family": "silicate glasses and oxynitrides", "design": {"base": "Si", "second": "Sr", "second_percent": 11, "third": "Na", "third_percent": 22, "fourth": "Y", "fourth_percent": 7, "nitrogen": 0}, "nominal_atomic_percent": {"Na": 8.71, "O": 60.4, "Si": 23.76, "Sr": 4.36, "Y": 2.77}, "method": "One cell of this glass, which learned potentials quenched from the melt and DFT then relaxed. One cell's values scatter about the glass's. Springs kept the hot anions from pairing. So fast a quench leaves more disorder than a real glass has, and the composition may really crystallise or unmix. VASP then calculated the cells in r²SCAN+rVV10 at one k-point, without spin. A cell counts as relaxed if no force is over 0.15 eV/Å. A learned potential proposes how the ions follow a strain or a field, and directions in which it slides are pinned. That can leave one cell's modulus a fifth too high. The moduli are Voigt's averages, an upper bound. Neighbours are counted within 1.32 times the cation's usual distance to its three nearest anions, and their means are over the cations. The mean bond length averages each kind of bond's median. The formation energy is from the elements' crystals and molecules, whose runs had their own cutoff and k-meshes, with no correction. The electrons' responses are plain r²SCAN's. The spectrum is of independent electrons on a finer mesh, with the empty bands raised by HSE06's shift. Tauc's line is fitted where α is 30,000 to 200,000 per cm, and no gap is given where it ends well below the cells' lowest transitions. The index is at 633 nm, from ε∞ in a finite field, with that spectrum's dispersion.", "check_against_measurements": {"summary": "Against measurements on dense films and bulk glasses of oxides and oxynitrides, this method's mean error, and its root-mean-square error in a change, were: density 1% low and 5% (45 cases); Young's modulus 18% low and 21% (29 cases); index 1% high and 3% (34 cases); dielectric constant κ 3% low and 37% (76 cases); Tauc gap 13% low and 23% (31 cases, and 1 with no value). Over amorphous materials of all sorts, they were 1% high and 2% for 50 bond lengths, and 1% high and 13% for 53 coordination numbers. No formation energy or thermal conductivity was compared.", "properties": {"density": {"bar": "met", "least_change_taken_as_resolved": "12%"}, "Young's modulus": {"bar": "missed, with an error in a change of 21% (23% among films), against a bar of 11% and 64% for predicting no change", "least_change_taken_as_resolved": "26%"}, "refractive index": {"bar": "missed, with an error in a change of 4.1% among films, against a bar of 3.5% and 19% for predicting no change", "least_change_taken_as_resolved": "7%"}, "dielectric constant κ": {"bar": "missed, with an error in a change of 37% (45% among films), against a bar of 15% and 90% for predicting no change", "least_change_taken_as_resolved": "57%"}, "Tauc gap": {"bar": "missed, with an error in a change of 23%, against a bar of 9% and 39% for predicting no change", "least_change_taken_as_resolved": "26%"}, "mean bond length": {"bar": "missed, with an error in a change of 2.7% among films, against a bar of 2% and 22% for predicting no change", "least_change_taken_as_resolved": "4%"}, "mean coordination number": {"bar": "missed, with an error in a change of 13% (15% among films), against a bar of 10% and 69% for predicting no change", "least_change_taken_as_resolved": "17%"}}}, "atoms_in_the_cell": {"Na": 8, "O": 60, "Si": 24, "Sr": 5, "Y": 2}, "density_g_per_cm3": 2.845, "youngs_modulus_gpa": 45.858, "mean_coordination": 4.795, "mean_bond_length_angstrom": 2.058, "formation_energy_ev_per_atom": -2.991, "static_dielectric_constant": 6.996, "refractive_index": 1.552, "tauc_gap_ev": 6.121, "bulk_modulus_gpa": 41.062, "shear_modulus_gpa": 17.452, "electronic_dielectric_constant": 2.376, "hse06_gap_between_levels_at_gamma_ev": 5.546, "failures": [], "structure_from_the_learned_potential": {"cubic_cell_side_angstrom": 11.313, "positions_angstrom": {"Na": [[1.038, 1.217, 4.693], [5.662, 9.018, 7.816], [0.471, 11.18, 0.109], [10.795, 6.857, 7.516], [3.575, 10.882, 5.445], [9.976, 5.243, 0.86], [3.364, 9.376, 1.968], [9.976, 1.881, 8.174]], "O": [[10.11, 8.784, 9.823], [0.949, 6.656, 9.767], [8.069, 4.737, 3.758], [9.847, 11.304, 4.396], [0.059, 7.116, 5.123], [1.454, 3.037, 2.953], [10.876, 1.287, 2.067], [3.696, 9.457, 7.009], [10.481, 10.778, 8.053], [3.725, 10.973, 0.159], [5.567, 8.659, 3.92], [6.671, 7.169, 1.982], [4.32, 9.113, 9.703], [3.263, 1.699, 5.256], [3.244, 6.644, 11.039], [7.699, 7.119, 4.52], [6.314, 0.104, 7.77], [5.043, 10.995, 2.962], [5.532, 9.135, 0.705], [10.342, 3.85, 2.895], [1.075, 9.077, 7.351], [2.382, 8.319, 5.062], [2.079, 5.902, 3.878], [1.081, 6.212, 1.065], [2.067, 4.323, 10.781], [5.353, 2.224, 3.545], [5.9, 6.864, 10.715], [9.432, 5.495, 5.992], [10.51, 2.336, 5.649], [9.252, 8.554, 7.276], [10.375, 7.78, 0.97], [2.563, 7.172, 7.662], [0.981, 8.166, 2.879], [1.997, 1.73, 0.114], [4.491, 6.193, 6.48], [8.213, 1.088, 6.178], [7.869, 1.571, 9.438], [4.891, 4.607, 0.22], [4.186, 1.878, 9.912], [4.317, 5.559, 8.982], [8.004, 8.241, 0.018], [4.351, 1.829, 1.292], [8.23, 3.534, 1.394], [6.104, 11.089, 10.345], [6.159, 10.871, 5.283], [7.681, 10.016, 3.25], [1.495, 8.861, 0.456], [9.645, 10.3, 0.664], [6.752, 5.106, 5.929], [2.47, 4.521, 7.248], [0.019, 3.349, 0.572], [8.554, 2.122, 3.749], [4.412, 4.032, 5.001], [1.383, 0.384, 6.816], [5.73, 2.038, 6.132], [0.615, 2.575, 9.299], [8.107, 10.182, 9.047], [6.854, 1.056, 1.624], [1.458, 10.657, 9.348], [5.324, 6.105, 3.925]], "Si": [[0.105, 2.79, 2.142], [8.122, 5.569, 5.157], [4.932, 10.077, 10.789], [6.531, 7.849, 0.516], [0.815, 10.674, 7.869], [6.373, 7.286, 3.557], [9.48, 9.54, 8.485], [3.564, 1.304, 11.233], [5.441, 1.165, 2.325], [9.389, 1.398, 5.046], [1.378, 7.278, 4.242], [1.754, 5.906, 10.895], [6.209, 10.155, 3.808], [1.116, 2.969, 10.731], [3.398, 5.738, 7.621], [7.174, 0.188, 9.181], [9.513, 8.848, 0.037], [4.625, 5.831, 10.57], [2.505, 8.511, 6.674], [6.652, 0.728, 6.325], [8.709, 3.544, 2.895], [5.259, 5.345, 5.373], [0.668, 7.802, 1.325], [4.626, 2.425, 4.994]], "Sr": [[2.687, 2.164, 7.893], [0.295, 4.508, 5.136], [9.616, 8.861, 4.966], [3.353, 4.431, 2.418], [6.536, 2.811, 11.094]], "Y": [[2.177, 8.618, 9.641], [8.902, 0.299, 2.237]]}}, "structure_relaxed_by_dft": {"cubic_cell_side_angstrom": 11.241, "positions_angstrom": {"Na": [[1.032, 1.197, 4.604], [5.626, 8.97, 7.758], [0.477, 11.124, 0.102], [10.745, 6.816, 7.495], [3.519, 10.722, 5.319], [9.9, 5.246, 0.883], [3.32, 9.302, 1.965], [9.894, 1.902, 8.078]], "O": [[10.06, 8.703, 9.72], [0.926, 6.642, 9.703], [8.012, 4.692, 3.792], [9.826, 11.216, 4.362], [0.12, 7.046, 5.136], [1.487, 3.034, 2.937], [10.838, 1.283, 2.07], [3.616, 9.447, 7.042], [10.365, 10.742, 7.999], [3.67, 10.88, 0.153], [5.536, 8.581, 3.895], [6.693, 7.091, 1.976], [4.327, 9.015, 9.648], [3.263, 1.628, 5.197], [3.216, 6.617, 11.004], [7.673, 7.064, 4.535], [6.252, 0.102, 7.745], [5.011, 10.923, 2.942], [5.485, 9.049, 0.745], [10.295, 3.837, 2.912], [1.001, 9.041, 7.29], [2.377, 8.362, 5.009], [2.157, 5.921, 3.826], [1.044, 6.178, 1.072], [2.045, 4.305, 10.682], [5.334, 2.24, 3.503], [5.87, 6.786, 10.647], [9.398, 5.427, 6.026], [10.465, 2.329, 5.626], [9.163, 8.497, 7.182], [10.271, 7.738, 0.975], [2.477, 7.134, 7.587], [0.927, 8.146, 2.878], [1.973, 1.724, 0.104], [4.428, 6.184, 6.432], [8.189, 1.046, 6.167], [7.851, 1.552, 9.391], [4.83, 4.55, 0.221], [4.157, 1.851, 9.807], [4.231, 5.527, 8.919], [7.939, 8.206, 11.215], [4.333, 1.808, 1.258], [8.188, 3.545, 1.398], [6.069, 11.019, 10.327], [6.136, 10.779, 5.254], [7.654, 9.927, 3.207], [1.467, 8.828, 0.453], [9.598, 10.26, 0.605], [6.701, 5.074, 5.958], [2.397, 4.49, 7.163], [0.009, 3.355, 0.569], [8.505, 2.093, 3.738], [4.362, 3.995, 5.013], [1.329, 0.4, 6.722], [5.729, 2.036, 6.09], [0.577, 2.555, 9.218], [8.024, 10.076, 9.001], [6.84, 1.049, 1.608], [1.444, 10.64, 9.267], [5.315, 6.025, 3.896]], "Si": [[0.127, 2.794, 2.137], [8.085, 5.517, 5.193], [4.902, 9.991, 10.747], [6.498, 7.777, 0.517], [0.765, 10.64, 7.797], [6.363, 7.213, 3.546], [9.397, 9.47, 8.402], [3.534, 1.284, 11.136], [5.42, 1.162, 2.297], [9.355, 1.373, 5.026], [1.407, 7.262, 4.215], [1.727, 5.882, 10.832], [6.183, 10.074, 3.774], [1.092, 2.957, 10.646], [3.321, 5.712, 7.556], [7.126, 0.176, 9.148], [9.447, 8.798, 11.24], [4.572, 5.785, 10.504], [2.444, 8.496, 6.636], [6.622, 0.708, 6.301], [8.662, 3.526, 2.905], [5.218, 5.306, 5.363], [0.638, 7.768, 1.321], [4.61, 2.394, 4.959]], "Sr": [[2.661, 2.118, 7.81], [0.387, 4.477, 5.152], [9.6, 8.788, 4.891], [3.403, 4.396, 2.404], [6.517, 2.808, 11.017]], "Y": [[2.17, 8.605, 9.57], [8.874, 0.287, 2.21]]}}, "run_times": ["melt and quench on the learned potential PET-MAD-S 1.6 (with VASP's single points, to correct its pressure), 6 runs (99 to 103 atoms): 3,937 to 8,478 s each on 4 vCPUs (AMD EPYC, Intel Xeon).", "r²SCAN+rVV10 relaxation in VASP, 6 runs (99 to 103 atoms): 788 to 7,534 s each on 16 vCPUs (AMD EPYC, Intel Xeon).", "r²SCAN response to a field in VASP, 4 runs (99 to 103 atoms): 1,985 to 2,696 s each on 16 vCPUs (AMD EPYC).", "r²SCAN+rVV10 force constants in VASP, 4 runs (99 to 103 atoms): 1,210 to 1,617 s each on 16 vCPUs (AMD EPYC).", "r²SCAN+rVV10 elastic constants in VASP, with no result: 1,996 s on 16 vCPUs (AMD EPYC).", "HSE06 levels in VASP, 4 runs (99 to 103 atoms): 190 to 366 s each on 16 vCPUs (AMD EPYC, Intel Xeon).", "r²SCAN optical spectrum in VASP, 4 runs (99 to 103 atoms): 738 to 917 s each on 16 vCPUs (AMD EPYC).", "r²SCAN response to a field in VASP (again, by damped steps, as the Born charges had missed their sum rule) (103 atoms): 1,936 s on 16 vCPUs (AMD EPYC).", "r²SCAN+rVV10 elastic constants in VASP, 5 runs (99 to 103 atoms): 1,573 to 3,048 s each on 16 vCPUs (AMD EPYC)."]}